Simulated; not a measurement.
{"formula": "Rb2NaErF6", "space_group": "Fm-3m", "property": "relaxed structure and formation energy", "method": {"name": "r²SCAN", "program": "our DFT code", "known_error": "On compounds of trivalent lanthanides with 4f in the core in our tests, it missed measured volumes by 1.5% and five formation enthalpies by 0.1 eV per atom on average. Its competing phases and elements may have used any of our builds. Put on one zero, their energies agreed within 0.13 meV per atom in nine of ten, but about one magnetic run in fifty ended in another state."}, "notes": ["A learned potential took the relaxation's first steps, and DFT finished it. No distortion of lower symmetry was looked for, except any that an order of spins or orbitals brings, so the crystal may be unstable against one.", "The hull is built from a list of measured and predicted phases of these elements, in the same method. Most of those were relaxed by a learned potential and then loosely by DFT, which in a few left the potential's cell as it was.", "The formation energy is relative to bcc Rb, bcc Na, hcp Er (taken without spin, though weak 5d moments would lower that metal by about 20 meV per atom in r²SCAN with 4f frozen) and F₂ molecules.", "Er is calculated as trivalent, with its 4f electrons held in the core, so their moment and levels are left out. Its PAW file is pslibrary's, regenerated with an added f projector that was set by agreement with VASP.", "Holding 4f in the core leaves false steps in formation energy from one lanthanide to the next. The energy above the hull mostly cancels these steps. A frozen 4f shell overstates the lanthanides' contraction. In our r²SCAN tests against measured cells, insulators' volumes were typically 2% too large with Pr or Nd and 1 to 2% too small with Dy to Tm, against 0.5% too large with Y, La or Lu.", "The gap in r²SCAN is usually too narrow, but the 4f levels that are left out, above all Pr's and Tb's, can really lie inside a wide gap, and make the real one narrower still."], "values": {"formation_energy_eV_per_atom": -3.618, "energy_above_hull_meV_per_atom": 0, "band_gap_eV": 7.63, "gap_is_direct": true, "least_direct_gap_eV": 7.63, "density_g_per_cm3": 4.66, "volume_Å3_per_atom": 16.92, "magnetic_order_without_4f_moments": "none", "dimensions_of_bonding": 3, "is_polar": false, "nearest_neighbours_Å": {"Er–F": 2.13, "Na–F": 2.26, "Rb–F": 3.1}, "neighbours": {"Rb": "12 F at 3.10 Å [RbF₁₂ cuboctahedron]", "Na": "6 F at 2.26 Å [NaF₆ octahedron]", "Er": "6 F at 2.13 Å [ErF₆ octahedron]", "F": "1 Er at 2.13 Å, 1 Na at 2.26 Å and 4 Rb at 3.10 Å"}, "shortest_distances_of_other_pairs_Å": {"Rb–Na": 3.8, "Rb–Er": 3.8}, "lowest_mixture_of_other_formulas": [{"formula": "Rb2ErF5", "space_group": "Pnma", "share_of_atoms": 0.8, "formation_energy_eV_per_atom": -3.778, "structure_is_by_analogy": true}, {"formula": "NaF", "space_group": "Fm-3m", "share_of_atoms": 0.2, "formation_energy_eV_per_atom": -2.951, "structure_is_from": "the Materials Project"}], "energy_above_that_mixture_meV_per_atom": -6}, "structure": {"cell": {"a": 8.78}, "sites": [["Rb", "8c", 0.25, 0.25, 0.25], ["Na", "4a", 0, 0, 0], ["Er", "4b", 0.5, 0.5, 0.5], ["F", "24e", 0.2569, 0, 0]], "relaxed_in": "r²SCAN", "before_relaxation": {"source": "a calculated one from the Materials Project", "space_group": "Fm-3m", "cell": {"a": 8.96}, "sites": [["Rb", "8c", 0.25, 0.25, 0.25], ["Na", "4a", 0, 0, 0], ["Er", "4b", 0.5, 0.5, 0.5], ["F", "24e", 0.259, 0, 0]]}}, "notes_on_the_results": {"notes": ["Through its 6 F, Na shares corners with 6 Er. Through its 6 F, Er shares corners with 6 Na. That count leaves out Rb.", "Another structure of this formula, one built by analogy with a form of Rb₂NaHoF₆, in space group I4/m, is level with the crystal, and has nearly the same volume.", "The relaxed crystal is itself among the listed phases, one from the Materials Project, and the Materials Project or the COD lists a sample in its space group.", "No moments survive from a start with parallel spins.", "The band gap is direct, at Γ."]}, "run_times": {"relaxation_and_ground_state": ["Our DFT code, r²SCAN single point, 2 runs (10 atoms): 6 s (4×4×4 k-mesh, spin-polarised) and 6 s (6×6×6 k-mesh) on 4 vCPUs (AMD EPYC).", "Our DFT code, r²SCAN relaxation (10 atoms, 4×4×4 k-mesh, 5 steps): 10 s on 4 vCPUs (AMD EPYC).", "Our DFT code, r²SCAN single point with band energies, 2 runs (10 atoms, 4×4×4 k-mesh): 6 s (bands at 2 k-points) and 8 s (bands at 32 k-points) on 4 vCPUs (AMD EPYC).", "Together these used 2.4 vCPU-minutes."]}}